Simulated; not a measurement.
{"formula": "ScAlSn", "space_group": "Cmcm", "property": "relaxed structure and formation energy", "method": {"name": "r²SCAN", "program": "dft", "known_error": "On alloys and other crystals with few anions or none in our tests, it missed measured formation enthalpies by 0.05 eV per atom and volumes by 1.5% on average. Its competing phases and elements may have used any of our builds. Put on one zero, their energies agreed within 0.13 meV per atom in nine of ten, but about one magnetic run in fifty ended in another state."}, "notes": ["A learned potential took the relaxation's first steps, and DFT finished it. No distortion of lower symmetry was looked for, except any that an order of spins or orbitals brings, so the crystal may be unstable against one.", "The values with spin–orbit coupling rest on a further run, with no atom moved. All the others leave it out.", "The hull is built from a list of measured and predicted phases of these elements, in the same method. Most of those were relaxed by a learned potential and then loosely by DFT, which in a few left the potential's cell as it was.", "In our tests the cohesive energies of 22 transition metals missed by 0.4 eV per atom on average, and a compound carries its elements' errors in proportion.", "The states at the Fermi level are averaged over about 0.1 eV.", "The formation energy is relative to hcp Sc (ferromagnetic in r²SCAN, unlike the real metal; the moments lower that metal by about 40 meV per Sc atom), fcc Al and grey Sn.", "Our list of phases has no other structure of this formula, so none was compared.", "r²SCAN puts grey tin, the reference for Sn, about 0.1 eV per atom too far below white tin, the metal (against the real difference in Mehl et al., arXiv:2010.07168). So a metal's formation energy can be about 0.1 eV too high for each Sn atom, as our fit to measured intermetallics also finds, with a wide scatter. That changes its energy above the hull only where elemental Sn is a competing phase."], "values": {"formation_energy_eV_per_atom": -0.423, "energy_above_hull_meV_per_atom": 103, "cohesive_energy_eV_per_atom": 4.05, "band_gap_eV": 0.0, "states_at_fermi_level_per_eV_per_atom": 0.38, "unenhanced_sommerfeld_coefficient_mJ_per_K2_per_mol_of_atoms": 0.89, "density_g_per_cm3": 4.98, "volume_Å3_per_atom": 21.18, "magnetic_order": "none", "formation_energy_with_spin_orbit_eV_per_atom": -0.425, "band_gap_with_spin_orbit_eV": 0.0, "states_at_fermi_level_with_spin_orbit_per_eV_per_atom": 0.38, "dimensions_of_bonding": 3, "is_polar": false, "nearest_neighbours_Å": {"Al–Sn": 2.88, "Sc–Sn": 2.92}, "neighbours": {"Sc": "5 Sn (2 at 2.92, 2 at 2.99 and 1 at 3.16 Å) and 4 Al at 3.06 Å", "Al": "4 Sn at 2.88 Å, 2 Al at 2.90 Å and 4 Sc at 3.06 Å", "Sn": "4 Al at 2.88 Å and 5 Sc (2 at 2.92, 2 at 2.99 and 1 at 3.16 Å)"}, "lowest_mixture_of_other_formulas": [{"formula": "ScAl3", "space_group": "Pm-3m", "share_of_atoms": 0.444, "formation_energy_eV_per_atom": -0.481, "structure_is_from": "the Materials Project"}, {"formula": "ScSn2", "space_group": "I4_1/amd", "share_of_atoms": 0.333, "formation_energy_eV_per_atom": -0.473, "structure_is_from": "the Materials Project"}, {"formula": "ScSn", "space_group": "I4_1/amd", "share_of_atoms": 0.222, "formation_energy_eV_per_atom": -0.695, "structure_is_by_analogy": true}], "energy_above_that_mixture_meV_per_atom": 103}, "structure": {"cell": {"a": 4.106, "b": 10.668, "c": 5.803}, "sites": [["Sc", "4c", 0, 0.3362, 0.25], ["Al", "4a", 0, 0, 0], ["Sn", "4c", 0, 0.6324, 0.25]], "relaxed_in": "r²SCAN", "before_relaxation": {"source": "a calculated one from the Alexandria database", "space_group": "Cmcm", "cell": {"a": 4.122, "b": 10.71, "c": 5.828}, "sites": [["Sc", "4c", 0, 0.3418, 0.25], ["Al", "4a", 0, 0, 0], ["Sn", "4c", 0, 0.6372, 0.25]]}}, "notes_on_the_results": {"notes": ["The relaxed crystal is itself among the listed phases, one built by analogy with a form of ScAlGe.", "No lower state came from starting with parallel spins."]}, "run_times": {"relaxation_and_ground_state": ["The learned potential PET-MAD, first guess at the structure, which DFT may not use (6 atoms): 14 s on 4 vCPUs (Intel Xeon).", "r²SCAN single point, 5 runs (6 atoms): from 10 s (72 k-points, spin-polarised) to 14 s (756 k-points) on 4 vCPUs (Intel Xeon), summing to 56 s.", "r²SCAN relaxation (6 atoms, 320 k-points, 6 steps): 29 s on 4 vCPUs (Intel Xeon).", "r²SCAN single point with band energies (6 atoms, 360 k-points, bands at 301 k-points): 3 s on 16 vCPUs (AMD EPYC).", "r²SCAN single point with density of states (6 atoms, 162 k-points, 1,296-point k-mesh for the density of states): 16 s on 4 vCPUs (Intel Xeon).", "r²SCAN+SOC single point with density of states (6 atoms, 162 k-points, 1,296-point k-mesh for the density of states): 8 s on 16 vCPUs (AMD EPYC).", "Together these used 11 vCPU-minutes."]}}